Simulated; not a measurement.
{"material": "Er₅Ga₃ on α-Ga₂O₃(0001)", "family": "contacts to zinc oxide and gallium oxide", "design": {"semiconductor": "alpha-Ga2O3", "face": "(0001)", "contact": "Er5Ga3"}, "name": "Er₅Ga₃ on α-Ga₂O₃(0001)", "semiconductor": "alpha-Ga2O3", "semiconductor_face": "(0001)", "contact": "Er5Ga3", "contact_structure": "relaxed from COD 1525047", "contact_space_group": "P6_3/mcm", "spin": "none, so any magnetic order is left out", "terminating_element": null, "segregated_element": null, "method": "Periodic cells of alternating semiconductor and contact, each with two interfaces and its own orientation of the contact, which takes the strain. The learned potential PET-MAD chose each cell's endings and arrangement. Our DFT code then relaxed all but the semiconductor's middle in r²SCAN (PAW, 480 eV). That build's own runs of the bulk crystals set its energies and levels against tables of the crystals' lattices, energies of formation and HSE06 band edges. A barrier joins r²SCAN's Fermi level to the bulk's HSE06 band edges through the electrostatic potential in that middle, with spin–orbit coupling in the valence edge. It and the interface energy are means of the cell's two interfaces. The interface energy is against the bulk semiconductor and the strained contact, whose strain energy is the learned potential's, at the chemical potentials given, which are in the middle of any range that is left free, and against the pure element for any added atoms. That with no reservoir has each cell at the potentials that favour it least, of those that the two crystals allow. A relaxation has settled once its forces are under 0.12 eV/Å and the next step promises under 0.03 eV, or once they are under 0.35 eV/Å and two steps have gained under 0.03 eV.", "check_against_measurements": {"summary": "This method failed its comparison with measurements on such contacts. Against published electron barriers of 28 contacts on ZnO and β-Ga₂O₃, it was 0.57 eV off (root mean square), and 0.28 eV too low on average. The difference between two contacts was 0.75 eV off, which is worse than the 0.25 eV of predicting none, as it makes barriers vary with the metal far more than measured ones do. Compounds and interface energies are unchecked. That comparison came before the search was made to favour stoichiometric faces, and a rerun of most of its cases was still worse than predicting none. The calculated gaps of ZnO and β-Ga₂O₃ are only 2.50 and 4.19 eV, against a measured 3.35 (as quoted in Allen's thesis, University of Canterbury, 2008) and 4.88 (as quoted by Mock et al., Physical Review B 96, 245205, 2017), so hole barriers are probably too low. So these values are this method's, and aren't known to be a real contact's.", "properties": {}}, "notes": ["the 4f electrons of Er are held in the core, as for a trivalent atom", "every interface is clean and at 0 K; the search lets the outer 3 to 4 Å of each crystal mix, which for a reactive metal can take up most or all of the contact, as that may be only 11 Å thick", "the search is short and can miss the lowest arrangement, and the barriers have no image lowering or band bending", "the k-mesh is shifted to leave out the zone's centre, so states at a band's very edge aren't sampled; a negative barrier means that the Fermi level lies in the band, and its size is rough", "VASP supplied the band edges' small steps from the k-mesh to the true extrema, and the spin–orbit shift", "the learned potential was given Y in place of Er", "in choosing the cells, any more or less O than a stoichiometric face has was priced at whichever end of the semiconductor's range of chemical potentials favours it least"], "caution": "Some of these results are doubtful; see the notes after them.", "electron_barrier_eV": 0.26, "hole_barrier_eV": 4.36, "hse06_band_gap_eV": 4.62, "interface_energy_J_per_m2": -3.89, "interface_energy_with_no_reservoir_J_per_m2": -2.9, "values_are": "means over the cells", "cells_without_a_result": 0, "barrier_standard_error_eV": 0.86, "barrier_standard_error_is": "from the difference between a cell's two interfaces", "chemical_potentials_against_the_elements_eV": {"Ga": -0.75, "O": -2.95, "Er": -0.45}, "cells": [{"contact_face": "(0001)", "contact_strains_percent": [1.8, 1.8], "area_angstrom2": 64.5, "formula": "Er22Ga70O101", "electron_barrier_eV": 0.26, "hole_barrier_eV": 4.36, "interface_energy_J_per_m2": -3.89, "rough_electron_barriers_at_the_semiconductors_upper_and_lower_faces_from_the_field_in_its_middle_eV": [-0.6, 1.12], "k_mesh": [4, 4, 1], "largest_force_eV_per_angstrom": 0.1, "relaxation_settled": true, "thickest_mixed_layer_angstrom": 5.3, "contact_atoms": 32, "contact_atoms_over_3.6_angstrom_from_the_semiconductors": 7, "structure_from_the_learned_potential": {"lattice_angstrom": [[0.0, 8.633, 0.0], [-7.476, -4.317, 0.0], [-1.992, 2.196, 37.194]], "species": ["O", "Er", "Er", "Ga", "Ga", "Ga", "Er", "Er", "Er", "O", "Ga", "Er", "O", "O", "Er", "O", "O", "Ga", "Ga", "O", "O", "O", "Er", "Er", "Ga", "Ga", "Ga", "O", "O", "O", "O", "O", "O", "O", "O", "O", "Ga", "Ga", "Ga", "Ga", "Ga", "Ga", "O", "O", "O", "O", "O", "O", "O", "O", "O", "Ga", "Ga", "Ga", "Ga", "Ga", "Ga", "O", "O", "O", "O", "O", "O", "O", "O", "O", "Ga", "Ga", "Ga", "Ga", "Ga", "Ga", "O", "O", "O", "O", "O", "O", "O", "O", "O", "Ga", "Ga", "Ga", "Ga", "Ga", "Ga", "O", "O", "O", "O", "O", "O", "O", "O", "O", "Ga", "Ga", "Ga", "Ga", "Ga", "Ga", "O", "O", "O", "O", "O", "O", "O", "O", "O", "Ga", "Ga", "Ga", "Ga", "Ga", "Ga", "O", "O", "O", "O", "O", "O", "O", "O", "O", "Ga", "Ga", "Ga", "Ga", "Ga", "Ga", "O", "O", "O", "O", "O", "O", "O", "O", "O", "Ga", "Ga", "Ga", "Ga", "Ga", "Ga", "O", "O", "O", "O", "O", "O", "O", "O", "O", "Ga", "Ga", "Ga", "Ga", "Ga", "Ga", "O", "O", "O", "O", "O", "O", "O", "O", "Er", "Er", "Er", "Er", "O", "Er", "O", "O", "Ga", "Er", "Er", "Ga", "Ga", "Ga", "Er", "Er", "Er", "Er", "Er", "Ga", "Er", "Ga", "Ga"], "cartesian_positions_angstrom": [[-5.722, 0.456, -19.421], [-0.878, 0.448, -16.785], [-3.157, 4.743, -16.728], [-5.769, 3.803, -15.748], [-2.955, 7.44, -15.714], [-1.17, 3.076, -15.503], [-3.768, 1.422, -14.729], [-5.786, -1.531, -15.119], [-7.637, 1.64, -14.908], [-5.775, 0.609, -14.377], [-1.905, 3.964, -13.29], [-5.744, 4.418, -12.703], [-5.538, -1.963, -12.958], [-1.036, 5.789, -12.945], [-3.127, 6.798, -12.814], [-3.63, 0.593, -12.621], [-3.537, 4.64, -12.637], [-5.522, 0.462, -12.268], [-7.422, -1.617, -12.152], [-0.278, 0.806, -12.111], [-5.741, 2.738, -11.329], [-2.106, 7.396, -11.006], [-2.16, 1.043, -10.91], [-0.222, 5.997, -10.752], [-7.376, -1.43, -9.638], [-5.021, 2.913, -9.562], [-2.59, -1.471, -9.185], [-0.815, 4.461, -9.103], [-3.204, 2.762, -9.287], [-3.331, 0.189, -9.026], [-0.924, 1.386, -9.018], [-3.448, 5.614, -9.021], [-5.997, 1.42, -8.996], [-5.829, 4.431, -8.979], [-0.756, 7.108, -8.847], [-5.7, -1.475, -8.948], [-2.493, 4.23, -8.184], [-5.039, 0.041, -8.083], [0.035, 0.027, -8.028], [-4.982, 5.744, -7.75], [-2.496, 1.423, -7.636], [-7.479, 1.456, -7.535], [-1.72, 2.979, -6.843], [-4.224, 1.345, -6.792], [-4.186, -1.322, -6.805], [-1.736, 5.622, -6.752], [-1.541, -0.0, -6.763], [-4.011, 4.282, -6.802], [-6.694, -2.994, -6.726], [-6.525, 0.015, -6.718], [-6.718, 3.001, -6.679], [-0.002, 2.864, -5.893], [-2.503, -1.445, -5.874], [-4.967, 2.891, -5.887], [-4.987, -0.005, -5.289], [-7.458, -4.324, -5.262], [-2.502, 4.33, -5.336], [-3.252, -0.127, -4.506], [-0.76, 1.564, -4.508], [-3.458, 2.88, -4.517], [-5.72, 4.186, -4.483], [-3.256, 5.887, -4.504], [-5.961, -1.441, -4.5], [-0.765, 4.185, -4.517], [-5.733, 1.565, -4.493], [-0.985, 7.193, -4.492], [-2.492, 1.439, -3.657], [-4.984, -2.878, -3.657], [0.0, 5.755, -3.657], [0.0, 2.878, -3.064], [-2.492, -1.439, -3.064], [-4.984, 2.878, -3.064], [-6.72, 0.128, -2.24], [-1.736, 2.75, -2.24], [-6.498, -2.878, -2.24], [-1.736, 0.128, -2.24], [-4.228, -1.567, -2.24], [-1.513, 5.755, -2.24], [-4.228, 4.445, -2.24], [-6.72, 2.75, -2.24], [-4.005, 1.439, -2.24], [-4.984, 0.0, -1.417], [-7.476, -4.316, -1.417], [-2.492, 4.316, -1.417], [-2.492, 1.439, -0.823], [-4.984, 5.755, -0.823], [-7.476, 1.439, -0.823], [-0.757, 1.311, 0.0], [-5.741, -1.311, 0.0], [-0.979, 4.316, 0.0], [-3.249, 5.627, 0.0], [-0.757, 7.322, 0.0], [-3.471, 0.0, 0.0], [-5.741, 1.311, 0.0], [-3.249, 3.006, 0.0], [-5.963, 4.316, 0.0], [0.0, 2.878, 0.823], [-2.492, -1.439, 0.823], [-4.984, 2.878, 0.823], [-4.984, 0.0, 1.417], [-7.476, -4.316, 1.417], [-2.492, 4.316, 1.417], [-4.228, 1.567, 2.24], [-6.72, -0.128, 2.24], [-4.005, -1.439, 2.24], [-6.72, -2.75, 2.24], [-1.736, -0.128, 2.24], [-6.498, 2.878, 2.24], [-1.736, 5.884, 2.24], [-4.228, 4.188, 2.24], [-1.513, 2.878, 2.24], [-2.492, 1.439, 3.064], [-4.984, -2.878, 3.064], [0.0, 5.755, 3.064], [0.0, 2.878, 3.657], [-2.492, -1.439, 3.657], [-4.984, 2.878, 3.657], [-5.744, -1.563, 4.538], [-3.239, 0.112, 4.517], [-5.964, 1.439, 4.522], [-0.77, 7.057, 4.522], [-5.731, 4.451, 4.521], [-0.968, 1.452, 4.526], [-3.257, 2.75, 4.513], [-0.753, 4.438, 4.538], [-3.47, 5.77, 4.532], [-4.975, 0.006, 5.292], [-7.474, -4.326, 5.278], [-2.504, 4.321, 5.302], [-2.498, 1.438, 5.871], [-4.983, -2.876, 5.908], [0.004, 5.756, 5.894], [-6.704, 3.015, 6.734], [-4.212, 1.267, 6.739], [-1.49, 0.047, 6.758], [-1.776, 3.018, 6.75], [-1.726, 5.632, 6.806], [-4.014, 4.337, 6.792], [-6.5, -0.033, 6.798], [-4.23, -1.362, 6.855], [-6.692, -2.98, 6.823], [-2.442, -1.398, 7.533], [-4.96, 2.843, 7.504], [-0.078, 2.882, 7.49], [-7.422, 4.317, 8.126], [-5.023, -0.067, 8.154], [-2.481, 4.354, 8.169], [-0.948, 7.214, 8.932], [-5.705, 1.544, 8.925], [-3.423, 2.88, 8.952], [-3.29, -0.183, 8.998], [-0.744, 1.619, 8.982], [-0.682, 4.212, 9.039], [-3.208, 5.786, 9.253], [-5.786, 4.179, 9.097], [-5.874, -1.406, 9.418], [-7.471, 1.495, 9.775], [-2.477, 1.361, 9.71], [-4.95, 5.682, 9.996], [-2.565, -1.338, 10.435], [-4.885, 2.806, 10.326], [-0.028, 2.748, 10.393], [-1.598, 0.141, 11.063], [-1.302, 6.155, 11.321], [-3.571, 1.729, 11.211], [-6.267, 1.924, 11.332], [-4.717, 4.382, 11.407], [-1.377, 3.369, 11.473], [-4.089, -1.733, 11.62], [-7.024, -2.904, 11.773], [-0.035, 7.679, 12.361], [-2.751, 4.813, 12.184], [-4.69, 0.562, 12.64], [-1.657, 1.659, 12.788], [-6.454, -0.509, 13.245], [-5.578, -2.491, 13.3], [-2.733, -0.154, 13.446], [-0.325, 6.708, 14.46], [-3.936, 2.985, 14.347], [-0.071, 4.529, 14.895], [-2.205, -0.851, 15.304], [-3.394, 5.112, 15.561], [-0.185, 1.486, 15.518], [-4.762, 0.911, 16.043], [-6.302, 3.371, 15.914], [-2.496, 2.625, 16.997], [-5.428, -1.758, 17.068], [-2.081, 5.87, 18.504], [-5.969, 1.535, 18.756], [-3.365, 0.053, 18.366], [-0.317, 0.424, 18.677], [-0.279, 3.411, 19.154], [-4.682, 4.365, 18.577]]}, "structure_relaxed_in_r2scan": {"lattice_angstrom": [[0.0, 8.633, 0.0], [-7.476, -4.317, 0.0], [-1.966, 2.21, 36.698]], "species": ["O", "Er", "Er", "Ga", "Ga", "Ga", "Er", "Er", "Er", "O", "Ga", "Er", "O", "O", "Er", "O", "O", "Ga", "Ga", "O", "O", "O", "Er", "Er", "Ga", "Ga", "Ga", "O", "O", "O", "O", "O", "O", "O", "O", "O", "Ga", "Ga", "Ga", "Ga", "Ga", "Ga", "O", "O", "O", "O", "O", "O", "O", "O", "O", "Ga", "Ga", "Ga", "Ga", "Ga", "Ga", "O", "O", "O", "O", "O", "O", "O", "O", "O", "Ga", "Ga", "Ga", "Ga", "Ga", "Ga", "O", "O", "O", "O", "O", "O", "O", "O", "O", "Ga", "Ga", "Ga", "Ga", "Ga", "Ga", "O", "O", "O", "O", "O", "O", "O", "O", "O", "Ga", "Ga", "Ga", "Ga", "Ga", "Ga", "O", "O", "O", "O", "O", "O", "O", "O", "O", "Ga", "Ga", "Ga", "Ga", "Ga", "Ga", "O", "O", "O", "O", "O", "O", "O", "O", "O", "Ga", "Ga", "Ga", "Ga", "Ga", "Ga", "O", "O", "O", "O", "O", "O", "O", "O", "O", "Ga", "Ga", "Ga", "Ga", "Ga", "Ga", "O", "O", "O", "O", "O", "O", "O", "O", "O", "Ga", "Ga", "Ga", "Ga", "Ga", "Ga", "O", "O", "O", "O", "O", "O", "O", "O", "Er", "Er", "Er", "Er", "O", "Er", "O", "O", "Ga", "Er", "Er", "Ga", "Ga", "Ga", "Er", "Er", "Er", "Er", "Er", "Ga", "Er", "Ga", "Ga"], "cartesian_positions_angstrom": [[-5.821, 0.436, -19.187], [-0.745, 0.38, -16.592], [-3.176, 4.496, -16.53], [-5.723, 3.715, -15.502], [-2.784, 7.234, -15.831], [-1.105, 2.913, -15.393], [-3.735, 1.274, -14.762], [-5.675, -1.711, -15.198], [-7.541, 1.482, -14.849], [-5.677, 0.388, -14.518], [-2.271, 3.739, -13.426], [-5.675, 4.576, -12.576], [-5.12, -1.937, -13.128], [-0.734, 6.081, -12.919], [-2.838, 6.762, -12.888], [-3.582, 0.434, -12.677], [-3.449, 4.751, -12.402], [-5.488, -0.095, -12.529], [-7.762, -1.33, -12.061], [-0.174, 1.054, -12.005], [-5.762, 2.87, -11.254], [-1.989, 7.427, -11.012], [-2.129, 0.997, -10.973], [-0.078, 6.039, -10.809], [-7.463, -1.381, -9.622], [-5.013, 2.949, -9.543], [-2.532, -1.476, -9.245], [-0.81, 4.534, -8.987], [-3.214, 2.778, -9.177], [-3.326, 0.16, -9.04], [-0.958, 1.382, -9.006], [-3.454, 5.671, -8.946], [-5.963, 1.429, -8.987], [-5.813, 4.446, -8.891], [-0.715, 7.114, -8.852], [-5.769, -1.472, -8.907], [-2.502, 4.271, -8.142], [-5.03, 0.036, -8.101], [0.018, 0.039, -8.026], [-5.002, 5.772, -7.733], [-2.506, 1.444, -7.682], [-7.487, 1.448, -7.568], [-1.735, 2.989, -6.791], [-4.218, 1.341, -6.769], [-4.22, -1.308, -6.744], [-1.735, 5.645, -6.689], [-1.558, 0.021, -6.736], [-4.01, 4.31, -6.741], [-6.713, -2.992, -6.687], [-6.52, 0.032, -6.681], [-6.728, 2.993, -6.652], [-0.012, 2.88, -5.899], [-2.506, -1.426, -5.878], [-4.973, 2.888, -5.897], [-4.993, -0.005, -5.307], [-7.465, -4.314, -5.276], [-2.509, 4.336, -5.33], [-3.262, -0.122, -4.476], [-0.761, 1.568, -4.473], [-3.462, 2.882, -4.484], [-5.735, 4.188, -4.454], [-3.253, 5.89, -4.466], [-5.966, -1.435, -4.464], [-0.773, 4.183, -4.481], [-5.729, 1.563, -4.462], [-0.985, 7.209, -4.455], [-2.492, 1.439, -3.657], [-4.984, -2.878, -3.657], [0.0, 5.755, -3.657], [0.0, 2.878, -3.064], [-2.492, -1.439, -3.064], [-4.984, 2.878, -3.064], [-6.72, 0.128, -2.24], [-1.736, 2.75, -2.24], [-6.498, -2.878, -2.24], [-1.736, 0.128, -2.24], [-4.228, -1.567, -2.24], [-1.513, 5.755, -2.24], [-4.228, 4.445, -2.24], [-6.72, 2.75, -2.24], [-4.005, 1.439, -2.24], [-4.984, 0.0, -1.417], [-7.476, -4.316, -1.417], [-2.492, 4.316, -1.417], [-2.492, 1.439, -0.823], [-4.984, 5.755, -0.823], [-7.476, 1.439, -0.823], [-0.757, 1.311, 0.0], [-5.741, -1.311, 0.0], [-0.979, 4.316, 0.0], [-3.249, 5.627, 0.0], [-0.757, 7.322, 0.0], [-3.471, 0.0, 0.0], [-5.741, 1.311, 0.0], [-3.249, 3.006, 0.0], [-5.963, 4.316, 0.0], [0.0, 2.878, 0.823], [-2.492, -1.439, 0.823], [-4.984, 2.878, 0.823], [-4.984, 0.0, 1.417], [-7.476, -4.316, 1.417], [-2.492, 4.316, 1.417], [-4.228, 1.567, 2.24], [-6.72, -0.128, 2.24], [-4.005, -1.439, 2.24], [-6.72, -2.75, 2.24], [-1.736, -0.128, 2.24], [-6.498, 2.878, 2.24], [-1.736, 5.884, 2.24], [-4.228, 4.188, 2.24], [-1.513, 2.878, 2.24], [-2.492, 1.439, 3.064], [-4.984, -2.878, 3.064], [0.0, 5.755, 3.064], [0.0, 2.878, 3.657], [-2.492, -1.439, 3.657], [-4.984, 2.878, 3.657], [-5.742, -1.561, 4.503], [-3.246, 0.122, 4.486], [-5.967, 1.435, 4.494], [-0.763, 7.062, 4.491], [-5.742, 4.454, 4.491], [-0.974, 1.444, 4.494], [-3.25, 2.756, 4.485], [-0.754, 4.446, 4.506], [-3.472, 5.764, 4.499], [-4.974, 0.005, 5.307], [-7.48, -4.322, 5.297], [-2.502, 4.325, 5.313], [-2.498, 1.445, 5.885], [-4.988, -2.873, 5.907], [0.002, 5.762, 5.904], [-6.702, 3.025, 6.692], [-4.222, 1.299, 6.7], [-1.51, 0.028, 6.721], [-1.76, 3.029, 6.722], [-1.74, 5.633, 6.753], [-4.011, 4.336, 6.745], [-6.502, -0.025, 6.76], [-4.242, -1.329, 6.786], [-6.712, -2.969, 6.768], [-2.469, -1.414, 7.562], [-4.97, 2.868, 7.533], [-0.063, 2.898, 7.517], [-7.443, 4.338, 8.128], [-5.025, -0.038, 8.155], [-2.482, 4.358, 8.174], [-0.949, 7.224, 8.881], [-5.726, 1.56, 8.883], [-3.43, 2.897, 8.936], [-3.289, -0.158, 8.946], [-0.767, 1.635, 8.932], [-0.694, 4.242, 9.01], [-3.238, 5.869, 9.094], [-5.772, 4.199, 9.012], [-5.924, -1.428, 9.287], [-7.506, 1.533, 9.772], [-2.497, 1.387, 9.749], [-4.943, 5.704, 9.958], [-2.615, -1.312, 10.44], [-4.922, 2.798, 10.357], [-0.037, 2.728, 10.382], [-1.604, 0.166, 11.0], [-1.408, 6.113, 11.279], [-3.729, 1.581, 11.148], [-6.402, 2.061, 11.256], [-4.591, 4.407, 11.288], [-1.518, 3.23, 11.356], [-4.158, -1.684, 11.537], [-6.978, -2.894, 11.677], [-0.197, 7.647, 12.402], [-2.736, 4.743, 12.233], [-4.548, 0.423, 12.729], [-1.606, 1.642, 12.829], [-6.444, -0.5, 13.141], [-5.619, -2.515, 13.256], [-2.49, -0.261, 13.354], [-0.307, 6.678, 14.423], [-3.922, 2.882, 14.239], [-0.007, 4.546, 14.824], [-2.144, -0.915, 15.278], [-3.344, 5.075, 15.374], [-0.176, 1.48, 15.44], [-4.709, 0.845, 15.861], [-6.263, 3.396, 15.722], [-2.517, 2.577, 16.816], [-5.338, -1.795, 16.894], [-2.088, 5.798, 18.233], [-6.056, 1.545, 18.409], [-3.352, 0.033, 18.522], [-0.314, 0.363, 18.439], [-0.23, 3.374, 18.736], [-4.685, 4.282, 18.451]]}}], "notes_on_the_results": {"notes": ["in cell 1 one or more of the contact's atoms have at least four O neighbours, as in their oxide, which the mixed layer's thickness can miss; the barrier is that of this reacted interface", "at electron barriers under 0.27 eV the Fermi level is inside r²SCAN's own conduction band, whose electrons may hold the barrier up", "in its cell the two crystals have mixed, so the interface isn't abrupt: the barrier there is that of the mixed layer found, and not of the contact's own crystal and face, and the interface energy includes the heat of that reaction, as far as this thin cell and short search let it go", "the search could add or remove atoms at the chemical potentials given, as if from a reservoir, and the interface energy includes what that gained; had the two crystals been their only source, with pure elements left over, the same cells would give −2.90 J/m², or less if those elements reacted in turn", "the learned potential has this contact's own cell up to 4% from r²SCAN's, so its choice of cells, and the strain energy that the interface energy rests on, are less sure", "the bulk lattices, and any relaxation that isn't's, with its printed forces, are from older builds, which hold a lanthanide's 4f shell in the core by other PAW files: pslibrary's, with an added f projector"]}, "run_times": ["structure search with the learned potential PET-MAD (193 atoms): 1,100 s on 16 vCPUs (AMD EPYC).", "r²SCAN relaxation in our DFT code (193 atoms): 381 s on 16 vCPUs (Intel Xeon).", "r²SCAN single point of a contact's cell in our DFT code (193 atoms): 86 s on 32 vCPUs (AMD EPYC).", "r²SCAN single point of the bulk semiconductor in our DFT code (10 atoms): 3 s on 16 vCPUs (AMD EPYC).", "r²SCAN single points of the bulk references in our DFT code, 5 runs (2 to 16 atoms): 3 to 57 s each on 8 vCPUs (AMD EPYC, Intel Xeon)."]}